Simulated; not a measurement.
{"formula": "La4IrPd2", "space_group": "C2/m", "property": "electric field gradients and quadrupole couplings", "method": {"name": "r²SCAN", "program": "our DFT code", "known_error": "These runs use's own PAW data, which differ from the ground state's."}, "notes": ["The gradients are for atoms at rest. Vzz is the tensor's principal value of largest size. A coupling is the size of eQVzz/h, for the isotope's tabulated quadrupole moment Q (Stone, IAEA, INDC(NDS)-0833, 2021). A site's number counts its element's sites in the structure's order.", "Spin–orbit coupling is left out, which can move the gradients at and beside Ir. In our tests it moved some heavy elements' by next to nothing, and Bi's in Bi₂Se₃ by over half."], "caution": "Some of these results are doubtful; see the notes after them.", "structure": {"cell": {"a": 14.804, "b": 4.494, "c": 6.284, "beta": 105.85}, "sites": [["La", "4i", 0.1524, 0, 0.8008], ["La", "4i", 0.4098, 0, 0.7263], ["Ir", "2a", 0, 0, 0], ["Pd", "4i", 0.2334, 0, 0.3219]], "relaxed_in": "r²SCAN", "starting_structure": "a calculated one from the Alexandria database"}, "values": {"sites": {"La1": {"Vzz_1e21_V_per_m2": 7.47, "asymmetry": 0.83, "isotope": "139La", "quadrupole_coupling_size_MHz": 37.2, "highest_NQR_line_MHz": 7.39}, "La2": {"Vzz_1e21_V_per_m2": 10.2, "asymmetry": 0.36, "isotope": "139La", "quadrupole_coupling_size_MHz": 50.7, "highest_NQR_line_MHz": 10.7}, "Ir": {"Vzz_1e21_V_per_m2": -11.7, "asymmetry": 0.35, "Vzz_axis": "at 90° to its shortest bond (to La)", "isotope": "191Ir", "quadrupole_coupling_size_MHz": 231, "highest_NQR_line_MHz": 118}, "Pd": {"Vzz_1e21_V_per_m2": -6.04, "asymmetry": 0.48, "isotope": "105Pd", "quadrupole_coupling_size_MHz": 96.4, "highest_NQR_line_MHz": 27.8}}}, "ground_state": {"method": "r²SCAN", "program": "our DFT code", "energy_above_hull_meV_per_atom": 57, "magnetic_order": "none"}, "notes_on_the_results": {"notes": ["By Löwdin's projections in our DFT code, Ir's d orbitals hold 8.10 electrons, and dxy + dx²−y² − (dxz + dyz)/2 − dz² is −0.05, with z along the axis of Vzz. These counts move charge from anions to cations, so they compare only between sites with like neighbours, and to about 0.03 electron. A positive imbalance makes Vzz more positive, but uneven p orbitals, which aren't counted, often outweigh it.", "The gradient at Pd is what is left of large parts that cancel. In our repeats of gradients over 0.3 × 10²¹ V/m² that passed our other checks, our DFT code's and VASP's sizes differed by over a quarter at 3 of 36 sites of Pd.", "The gradient at Ir is less sure than the known error says.", "At La1, La2 and Pd, a coarser mesh of k-points may change the gradient by up to a quarter, or by 0.04 × 10²¹ V/m² where it is small.", "Where the asymmetry is near 1, Vzz's sign and axis say little."]}, "run_times": {"this_property": ["Our DFT code, r²SCAN single point with electric field gradients (7 atoms, 2,080 k-points): 40 s on 16 vCPUs (Intel Xeon).", "Our DFT code, r²SCAN single point with electric field gradients on a coarser k-mesh as a check (7 atoms, 960 k-points): 1.8 min on 4 vCPUs (Intel Xeon).", "Our DFT code, r²SCAN single point (7 atoms, 450 k-points): 17 s on 16 vCPUs (AMD EPYC).", "Together these used 22 vCPU-minutes."]}}